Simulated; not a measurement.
{"formula": "UScPo3", "space_group": "Cmcm", "property": "magnetic ground state among collinear orders", "method": {"name": "r²SCAN+rVV10", "program": "dft", "known_error": "On compounds of Ce, Yb and the actinides in our tests, it told rightly whether a magnet has a net moment or is an antiferromagnet in 29 of 41, and gave moments to 30 of 43 that have no magnetic order."}, "notes": ["The moments are spins alone, and a site's is that within a sphere whose radius is about 0.4 of its atom's shortest bond.", "A label such as Po1 counts that element's sites, in the structure's order.", "The values with spin–orbit coupling rest on a further run, with no atom moved and the spins started along c. All the others leave it out. A small change in an actinide's spin doesn't show that the coupling matters little.", "The polarisation is averaged over about 0.1 eV.", "One compound that might be among its lowest competing phases, U₁₁Po₂₀ (structure by analogy, space group P4, with 31 atoms in its primitive cell), went uncalculated, so the energy above the hull may be too low.", "Nearly all the compounds of Po from which the hull is built are copies of like elements' compounds, so a missing competing phase is likelier than usual.", "A partly filled 5f shell has several states in r²SCAN, and a calculation can end in one that is up to 0.1 eV per atom above the lowest, with another gap and another ranking of the magnetic orders. In our tests, r²SCAN's volumes for metals with moments on uranium ran from 4% too small to 7% too large.", "The moments on uranium are the spins alone, without the orbital moment, which opposes the spin and is usually as large or larger. The real moments on uranium, and their order, may be quite different, and in many such metals they vanish.", "r²SCAN+rVV10 can give a metal moments that are too large, or that the real one lacks, and can choose the wrong order."], "caution": "Some of these results are doubtful; see the notes after them.", "values": {"magnetic_order": "ferromagnetic", "kind_of_order_is_decided_in_this_method": false, "net_moment_μB_per_formula_unit": 2.99, "magnetisation_T": 0.21, "site_moments_μB": {"U": 2.82, "Po1": -0.04, "Po2": -0.04}, "spin_polarisation_at_fermi_level_percent": 73, "with_spin_orbit": {"sizes_of_spin_moments_μB": {"U": 2.7}, "net_spin_moment_μB_per_formula_unit": 2.91}, "without_it_on_the_same_k_points": {"sizes_of_spin_moments_μB": {"U": 2.82}, "net_spin_moment_μB_per_formula_unit": 2.99}, "list_of_orders": [{"order": "spins opposed in none of the U–U pairs at 4.29 Å, half at 5.79 Å and none at 7.36 Å", "energy_meV_per_magnetic_atom": -1.0}, {"order": "parallel spins", "energy_meV_per_magnetic_atom": 0}, {"order": "spins opposed in none of the U–U pairs at 4.29 Å, none at 5.79 Å and all at 7.36 Å", "energy_meV_per_magnetic_atom": 2.8}, {"order": "spins opposed in none of the U–U pairs at 4.29 Å, half at 5.79 Å and all at 7.36 Å", "energy_meV_per_magnetic_atom": 2.9}, {"order": "spins opposed in all of the U–U pairs at 4.29 Å, half at 5.79 Å and half at 7.36 Å", "energy_meV_per_magnetic_atom": 30}]}, "structure": {"cell": {"a": 4.294, "b": 14.075, "c": 10.761}, "sites": [["U", "4c", 0, 0.2496, 0.25], ["Sc", "4a", 0, 0, 0], ["Po", "4c", 0, 0.9216, 0.25], ["Po", "8f", 0, 0.3559, 0.5559]], "relaxed_in": "r²SCAN+rVV10", "starting_structure": "a guess, made by putting other elements into another crystal's structure, with its cell estimated from like compounds, by learned potentials and a fit to DFT's volumes"}, "ground_state": {"method": "r²SCAN+rVV10", "program": "dft", "energy_above_hull_meV_per_atom": 0}, "notes_on_the_results": {"notes": ["By their coarse meshes of k-points, the list's energies can be several meV off.", "The magnetic order is undecided, since the lowest states are too close to rank with confidence. One of them has opposed spins and no net moment, and the values are for another.", "No state is clearly lower than this one, of those found from nine collinear starts. The list's distances and energies, per U, are from rougher runs with fewer k-points, on the structure relaxed from parallel spins. With the full k-points, and relaxed only where that promised a gain, the best other state lies 0.3 meV per U lower. That is so slight that parallel spins are shown by convention. The list leaves out further states, from +7.8 up.", "It isn't a half-metal: the minority spin has a gap of 0.06 eV, but the Fermi level lies 0.06 eV above it. DFT can miss strong correlation in the 5f bands of uranium, so the real states at the Fermi level may be quite different.", "Spin–orbit coupling takes the ground state's density of states at the Fermi level from 0.10 to 0.16 per eV per atom."]}}